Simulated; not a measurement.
{"film": "amorphous In–Ga–Mg oxide (In:Ga:Mg = 1:1:1)", "defect": "one H in an oxygen vacancy", "series": "Single H atoms in oxygen vacancies in amorphous In–Ga–Mg oxide (In:Ga:Mg = 1:1:1), from site to site", "method": "Plane-wave PAW DFT in our DFT code, at the one k-point (¼, ¼, ¼) and at the film's own fixed lattice. r²SCAN found the structures, with the middle of a smooth cutoff at 330 eV in the searches and then at 540 eV. HSE06, DD-PBE0 and HISS are single points at those structures, at 510 eV. DD-PBE0 has 1/ε∞ = 0.3 of exact exchange, by the film's calculated ε∞, and HISS is a double range-separated hybrid. An even number of electrons was relaxed without spin, and then tested for a lower magnetic state in r²SCAN, but in the hybrids only at saddles with a narrow gap. \"HSE06, relaxed\" is no single point, but has each structure converged again in HSE06. At each charge DFT relaxed starting structures about the site, and for a full shell that stayed there a learned potential proposed more. The lowest form at the site was taken, which needn't be the lowest in the cell. Where hops were searched, it then settled, step by step, into any lower minimum that it reaches with its electrons kept, either over less than 0.2 eV or, if that minimum is no hop away, by a way no higher than its lowest hop. Values are for the settled form unless they say otherwise. Only forms with the H on metal were searched, and a hydroxyl beside trapped electrons may lie lower, as one did by 1.1 eV in r²SCAN in a cell of amorphous SnO₂. Further electrons count as the defect's if a metal within 4.2 Å of the H has a good share of them, so their trap may be a new bond beside it. Some starts at −1 moved metals, an O or the H by 1 to 3 Å to make room for one, and how fast such a form arises is unknown. The learned potential followed up only the first round of those starts, and only where that gave a new or lower form. A formation energy has the Fermi level at the conduction edge, counts O from ½O₂ and H from ½H₂ at rest, and has Kumagai and Oba's correction for a charge's images. A level (q/q′) is the Fermi level at which those charges tie. Levels are counted from the same method's conduction edge in the perfect cell, with its atoms at rest, so a negative one is in the gap and a positive one in the band. That edge is at Γ, from a 2×2×2 mesh. Electrons that spread over more than a quarter of the atoms are the band's, and give no value. Atoms' shares and charges, lengths and harmonic wavenumbers are r²SCAN's. A free energy adds the ideal gas and three modes for each atom that comes or goes, and no other change in the film's vibrations or edges. To see whether the glass itself had relaxed, each full shell's form was undone, with any missing O put back in the best of up to 25 holes. A form one hop away wasn't, and may include such a gain. It's the end of one of the lowest few hops, and others may end lower. A metal counts as bonded to O and to H within 2.65 and 2.45 Å for In, 2.35 and 2.2 Å for Ga and 2.65 and 2.45 Å for Mg. A bond to O is broken or made if it passes that by 0.15 Å on both sides. Coordinates are in Å from the O, the vacant site, the H or the middle of two H.", "film's_making": "The film is modelled by 6 cubic and periodic cells of 154 atoms, with no surface and no hydrogen of their own. They're fully oxidised (In at +3, Ga at +3, Mg at +2), so no cation dopes them, and they have no carriers. A learned potential cooled each from a melt, at 30 K/ps from 1,900 to 700 K, at no pressure. Its cations began mixed at random, and cells so small can't show whether they would separate. r²SCAN relaxed the cells to zero pressure, though a cube keeps a shear stress, mostly of 1 to 2 GPa, and aged them: it put a vacancy (neutral, and +2) or a proton at each O, or a hydride beside each metal atom, relaxed, undid that and relaxed again, and kept forms that were over 0.04 eV lower with no O–O or metal–metal bond. A wider search can still find lower ones. A sputtered or ALD film isn't made so, and its structure may differ.", "known_errors": "A random sample of defects was repeated, across some tens of amorphous oxides of In or Sn with various other cations. At the same structures, 34 r²SCAN levels differed in VASP by 0.03 eV, and 70 formation energies by 0.05 (root mean squares; 2 and 4% of the gap). From each method's conduction edge, 136 levels lay on average 0.53 eV higher in r²SCAN than in the RPA with G₀W₀'s edge, and 0.38 higher in HSE06 (20 and 14% of G₀W₀'s gap). DD-PBE0's and HISS's differed from the RPA's by 2 and 4% of it (root mean squares), though their gaps are 19 and 23% wider. None of those was a one-electron level, or that of a hydroxyl's own search. The following tests are of the same methods in amorphous In–Ga–Zn oxides, and not in this film. At 34 sites r²SCAN's search was repeated with twice the effort and another seed. Of their 60 forms, 49 kept their energy within 0.05 eV. Seven came out lower, by up to 0.4 eV (about 30% of r²SCAN's gap), and four higher, by up to 0.75. Forms in five compositions were relaxed again in cells eight times as large, in r²SCAN at the lower cutoff and with no new search. Some bare vacancies then gave their electrons to the band, and fell by 0.4 to 1.5 eV (30% of r²SCAN's gap or more), so the small cell can hold forms that a film wouldn't. They were all three neutral ones whose filled level lay within 0.3 eV of the conduction edge, three of 13 from there to 0.7, and seven of nine at +1 within 0.6, but none of 13 deeper forms. With electrons kept at the defect, 39 levels moved by 0.05 eV (root mean square; 4% of that gap), and 81 formation energies by 0.06, but 20 others, in which more than five atoms move over 0.5 Å, by 0.18 (15%). Those tests were made before starts that rearrange the film were added at −1. With about twice the starts, that form's energy then stayed within 0.05 eV at 11 of 16 sites, fell at two, by up to 0.7 eV (about half of r²SCAN's gap), and rose at three, by up to 0.5. In cells eight times as large, 20 forms with two electrons trapped beside one H were relaxed again too. Five of the nine whose filled level lay over r²SCAN's conduction edge or within 0.3 eV of it gave them to the band, but none of 11 deeper ones. With their electrons kept, their levels moved by 0.05 eV (root mean square; 3% of r²SCAN's gap).", "lab_check": "Nothing that this method gives for defects in this film has been checked against measurements. Against six measured amorphous oxides with Sn or Mg, HSE06's gaps were on average 31% too narrow, and HISS's and DD-PBE0's 12 and 15% off (root mean squares). What follows is of the same method in oxides of In, Ga and Zn alone. We found no measured thermodynamic level or formation energy of this defect in an amorphous film, so those and their trends with composition are unchecked. In crystalline ZnO, r²SCAN makes H on an O site a shallow donor, as is observed. Five of hydrogen's harmonic wavenumbers in crystalline ZnO and In₂O₃ were 5.3% from measured ones in r²SCAN (root mean square, with the stretches' anharmonicity taken out), which just misses our bar of 5%. This defect's two were 8% low and 5% high. HSE06's gap of amorphous InGaZnO₄ is 21% under measured ones, and DD-PBE0's and HISS's are 8 to 9% over.", "cell": {"atoms": "In22 Ga22 Mg22 O88", "side_Å": 12.51, "film's_density_g/cm³": 5.2}, "site": "cell 5, site 78 (In3Mg), an O that was chosen at random, apart from its cell's others", "that_O_in_the_perfect_film": {"its_metals_(and_how_many_O_each_has)": "Mg at 2.00 Å (5 O), In at 2.07 Å (6 O), In at 2.14 Å (6 O), In at 2.14 Å (6 O)", "Bader_charge_e": -1.36, "electron's_potential_energy_over_the_mean_at_O_eV": 0.04, "atoms_within_3.5_Å_xyz": "O 0.00 0.00 0.00; Mg 1.95 0.37 -0.20; In -1.02 -0.61 -1.70; In 0.15 -1.95 0.86; In -1.64 1.16 0.76; O 1.72 -1.99 -0.60; O -1.66 1.60 -1.60; O 1.84 1.75 1.41; O -0.74 0.84 2.74; O -0.94 -2.63 -0.97; O -2.94 -0.41 -0.15; O 1.26 -1.14 2.52; O -0.58 2.99 0.53; O -1.70 -2.04 1.84; O 2.33 1.42 -1.85; O 0.36 -0.19 -3.29; Ga 1.86 0.60 2.84"}, "cell's_gap_eV": {"r²SCAN": 1.87, "HSE06": 2.89, "DD-PBE0": 4.07, "HISS": 3.83, "HSE06, relaxed": 2.95}, "calculated_static_permittivity_in_the_correction": 12.0, "charges": [{"charge": "+1", "starting_structures": "28", "hydrogen_is": "H on metal", "hydrogen": [{"nearest_O_Å": 2.605, "its_metals": "In at 1.96 Å (5 O), In at 2.18 Å (5 O), In at 2.20 Å (5 O), Mg at 2.21 Å (4 O)", "Bader_charge_e": -0.56}], "from_the_chosen_site_Å": 0.11, "film's_change": {"furthest_move": "O by 0.18 Å"}, "atoms_within_3.5_Å_xyz": "H 0.00 0.00 0.00; In -0.92 -0.55 -1.64; In 0.26 -1.97 0.90; In -1.63 1.26 0.77; Mg 2.17 0.36 -0.21; O 1.81 -1.78 -0.60; O -1.51 1.61 -1.59; O -2.80 -0.33 -0.09; O -0.81 -2.54 -0.92; O 1.88 1.71 1.34; O -0.71 0.85 2.66; O 1.39 -1.08 2.47; O -0.46 2.98 0.49; O -1.58 -2.01 1.85; O 0.48 -0.17 -3.21; O 2.37 1.48 -1.81", "H's_wavenumbers_cm⁻¹": [1165, 1002, 793], "formation_energy_eV": {"r²SCAN": 4.02, "HSE06": 3.99, "DD-PBE0": 4.53, "HISS": 4.61, "HSE06, relaxed": 4.03}, "of_which_the_images'_correction_in_r²SCAN_eV": 0.13, "a_lower_form_one_hop_away": {"hop": "from H on metal to a hydroxyl", "barrier_in_r²SCAN_eV": 1.43, "formation_energy_eV": {"r²SCAN": 3.92, "HSE06": 3.84, "DD-PBE0": 4.43, "HISS": 4.69, "HSE06, relaxed": 3.86}}, "to_add_for_a_free_energy_eV": {"for its O, against 0.2 bar of O₂": {"100 °C": -0.41}, "for its H, against 0.05 bar of H₂": {"100 °C": 0.3, "250 °C": 0.42}, "note": "Those two gases can't be in equilibrium together. In H₂, water sets a far lower potential for O, which wasn't calculated."}}, {"charge": "0", "starting_structures": "5, of which 5 gave electrons to the conduction band", "no_form": "r²SCAN found none here, and the hybrids weren't tried."}, {"charge": "−1", "starting_structures": "74, of which 42 gave electrons to the conduction band, 8 trapped their charge elsewhere in the film and 3 went to another place or bonding", "hydrogen_is": "H on metal", "hydrogen": [{"nearest_O_Å": 2.381, "its_metals": "Mg at 1.88 Å (3 O), In at 1.95 Å (5 O)", "Bader_charge_e": -0.65}], "trapped_electrons": {"of_the_highest_filled_level": "In with 4 O has 17% (and gains 0.60 e), In with 5 O has 10% (and gains 0.39 e), In with 5 O has 9% (and gains 0.28 e)", "closest_of_those_metals": "In–In at 2.85 Å, against 3.09 in the perfect film"}, "from_the_chosen_site_Å": 2.02, "film's_change": {"furthest_move": "In by 0.78 Å", "move_over_0.5_Å": "1 In and 3 O", "bonds_broken": "1 In–O and 1 Mg–O", "bonds_made": "3 In–O and 1 Ga–O"}, "atoms_within_3.5_Å_xyz": "H 0.00 0.00 0.00; Mg 1.49 -0.67 0.94; In -0.99 1.65 -0.27; Ga 0.75 -0.07 -2.11; O 2.21 -0.02 -0.87; O -2.49 0.09 -0.41; O -0.23 -1.68 -1.96; In -1.65 -2.02 -0.34; O -0.37 1.39 -2.28; O -1.38 1.51 1.82; O 1.03 0.29 2.62; In -2.15 -0.47 2.00; O 1.02 2.79 0.21; Ga 0.13 1.99 2.78", "H's_wavenumbers_cm⁻¹": [1482, 849, 816], "trapped_electrons'_Kohn–Sham_level_eV": {"r²SCAN": -0.62, "HSE06": -1.22, "DD-PBE0": -2.25, "HISS": -1.75, "HSE06, relaxed": -1.29}, "formation_energy_eV": {"r²SCAN": 5.34, "HSE06": 5.02, "DD-PBE0": 4.68, "HISS": 5.32, "HSE06, relaxed": 4.98}, "of_which_the_images'_correction_in_r²SCAN_eV": 0.11, "to_add_for_a_free_energy_eV": {"for its O, against 0.2 bar of O₂": {"100 °C": -0.41}, "for its H, against 0.05 bar of H₂": {"100 °C": 0.31}, "note": "Those two gases can't be in equilibrium together. In H₂, water sets a far lower potential for O, which wasn't calculated."}}], "level_(+1/−1)_from_the_conduction_edge_eV": {"r²SCAN": 0.66, "HSE06": 0.52, "DD-PBE0": 0.08, "HISS": 0.36, "HSE06, relaxed": 0.47}, "that_level_with_the_lower_forms_one_hop_away_eV": {"r²SCAN": 0.71, "HSE06": 0.59, "DD-PBE0": 0.12, "HISS": 0.31, "HSE06, relaxed": 0.56}, "stable_charge_at_the_conduction_edge,_before_any_hop": {"r²SCAN": "+1", "HSE06": "+1", "DD-PBE0": "+1", "HISS": "+1", "HSE06, relaxed": "+1"}, "those_methods_agree_on_it": true, "formation_energy_of_this_site's_vacancy_with_no_H,_before_any_settling_elsewhere,_by_charge_eV": {"+2": {"r²SCAN": 5.12, "HSE06": 5.35, "DD-PBE0": 6.45, "HISS": 6.53, "HSE06, relaxed": 5.38}, "0": {"r²SCAN": 4.24, "HSE06": 4.0, "DD-PBE0": 4.12, "HISS": 4.5, "HSE06, relaxed": 3.99}}, "energy_of_filling_it_from_H₂,_for_each_H,_with_electrons_at_the_conduction_edge_eV": {"from charge 0 to +1": {"r²SCAN": -0.22, "HSE06": 0.0, "DD-PBE0": 0.41, "HISS": 0.1, "HSE06, relaxed": 0.04}, "from charge +2 to +1": {"r²SCAN": -1.1, "HSE06": -1.35, "DD-PBE0": -1.92, "HISS": -1.93, "HSE06, relaxed": -1.35}}, "notes": ["At charge −1, a start whose charge was trapped further off, and so doesn't count as this defect's, lay 0.2 eV lower in the search.", "At charge −1, the film doesn't go back once the defect is undone, but in r²SCAN stays 0.06 eV over where it began."], "note_on_the_runs": "A run of rough relaxations has up to four, with the time of all and the steps of the longest.", "run_times": ["rough r²SCAN relaxations of a search, in our DFT code, 42 runs (154 atoms): 58 to 2,215 s each on 4 vCPUs (AMD EPYC, Intel Xeon).", "relaxations with a learned potential, and not DFT, 2 runs (154 atoms): 6 to 7 s each on one shared H100.", "r²SCAN relaxation and single point, in our DFT code, 4 runs (154 atoms): 210 to 606 s each on 8 vCPUs (Intel Xeon).", "single points in HSE06, DD-PBE0, HISS, with the search for lower states, in our DFT code, 3 runs (154 atoms): 39 to 53 s each on one H100.", "HSE06 relaxation and single point, in our DFT code, 3 runs (154 atoms): 21 to 25 s each on one H100.", "r²SCAN force constants by finite differences, in our DFT code, 3 runs (154 atoms): 125 to 341 s each on 8 vCPUs (AMD EPYC, Intel Xeon).", "the molecule O₂ in each method, in our DFT code (2 atoms): 476 s on 8 vCPUs (Intel Xeon).", "the molecule H₂ in each method, in our DFT code (2 atoms): 104 s on 8 vCPUs (AMD EPYC).", "single points in r²SCAN, HSE06, DD-PBE0, HISS, with the search for lower states, in our DFT code (154 atoms): 167 s on one H100.", "single points in HSE06, with the search for lower states, in our DFT code (154 atoms): 32 s on one H100."]}